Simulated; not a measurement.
{"formula": "Y8GeTe4S3", "space_group": "R-3m", "property": "plasma frequency and Fermi velocity", "method": {"name": "r²SCAN+rVV10", "program": "The DFT code and BoltzTraP2 26.3.1", "known_error": "In our tests on 28 metals, its plasma frequencies missed the measured ones by 13% in the median and were mostly too high, most of all in the magnets Fe and FeSn, at 1.7 and 2.6 times the measured."}, "notes": ["BoltzTraP2 interpolated the bands from 1024 irreducible k-points. The sums over the Fermi surface are at 300 K, without spin–orbit coupling. The plasma frequency is Drude's, unscreened. All electrons are taken to have one mean free path λ, which isn't calculated. Correlations that make electrons heavier are left out."], "structure": {"cell": {"a": 8.19, "c": 20.983}, "sites": [["Y", "6c", 0, 0, 0.265], ["Y", "18h", 0.1657, 0.8343, 0.5965], ["Ge", "3a", 0, 0, 0], ["Te", "3b", 0, 0, 0.5], ["Te", "9d", 0.5, 0, 0.5], ["S", "9e", 0.5, 0, 0]], "relaxed_in": "r²SCAN+rVV10", "starting_structure": "a calculated one from the Alexandria database"}, "values": {"plasma_frequency_eV": 3.07, "rms_fermi_velocity_1e5_m_per_s": 4.77, "resistivity_times_mean_free_path_1e-16_ohm_m2": 27.1, "lowest_plasma_frequency_eV": 2.04, "highest_plasma_frequency_eV": 3.48, "resistivity_times_mean_free_path_along_best_axis_1e-16_ohm_m2": 21.6, "resistivity_times_mean_free_path_along_worst_axis_1e-16_ohm_m2": 55.6}, "ground_state": {"method": "r²SCAN+rVV10", "program": "dft", "energy_above_hull_meV_per_atom": 24, "magnetic_order": "none"}, "notes_on_the_results": {"notes": ["The plasma frequency is 3.48 eV in the ab plane and 2.04 along c, with a root mean square of 3.07. On their own k-mesh, these sums have 0.40 states per eV and atom at the Fermi level.", "The resistivity times λ is 21.6 × 10⁻¹⁶ Ω m² in the ab plane and 55.6 along c, with a harmonic mean of 27.1."]}, "run_times": {"this_property": ["r²SCAN+rVV10 single point with band energies, 9 runs (16 atoms, 5×5×5 k-mesh): from 12 s (bands at 32 k-points) to 2.1 min (bands at 1,024 k-points) on 16 vCPUs, summing to 6.0 min.", "BoltzTraP2, band interpolation and Boltzmann transport, 5 runs (16 atoms, 6 bands): from 2 s (32 irreducible k-points) to 6 s (1,024 irreducible k-points) on 4 vCPUs (Intel Xeon), summing to 16 s.", "Together these used 98 vCPU-minutes."]}}